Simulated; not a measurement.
{"formula": "Pb2ZrTiO6", "space_group": "R3m", "property": "point defect", "of": {"defect": "interstitial H"}, "method": {"name": "r²SCAN supercell at one k-point, searched from several starting structures in PBEsol, corrected for its size, and set against HSE06's band edges, with the energies of the states that are stable or nearly so from a larger supercell of 130 atoms", "program": "VASP 6.6.1, with our DFT code for the band edges and the permittivity, and pydefect 0.10.1 for the correction", "known_error": "Hydrogen's levels were 0.07 eV from measured ones on average in eight semiconductors, though in wide gaps it came out deep where a shallow state is also seen; formation energies were 0.5 eV off for Schottky and Frenkel pairs, nearly all in halides, and a like calculation of neutral oxygen vacancies was 0.8 eV off; those tests had no larger supercell."}, "notes": ["Charges from +1 to −1 were calculated, in a supercell of 60 atoms whose images lie 10.0 Å apart. There, at one mean-value k-point, away from Γ, VASP relaxed 23 defect structures with PBEsol, and then, with r²SCAN, the best at each charge that the defect held. A relaxation stops, often at its first step in the second functional, once it is predicted to gain under 4 meV more in the first or 8 meV in the second, and that gain is counted. One that runs out of steps may have up to 50 meV left. The size correction (after Kumagai and Oba) uses a static permittivity of 30 to 171 by axis.", "Only its likeliest places were calculated, so a lower one may have been missed. Only the nearest neighbours are listed, so longer bonds may be left out. In such a compound of Pb and Ti, HSE06's gap may be too wide as well as too narrow, and the levels' depths err with it. The edges' error also passes into the formation energies of charged states, and of those with a shallow or localised carrier.", "The remaining notes are on the crystal's structure and ground state.", "In a wide-gap oxide of Ti, V, Nb, Ta, Mo or W, the gap in r²SCAN is typically 0 to 15% below the measured edge of absorption, by our tests."], "caution": "Some of these results are doubtful; see the notes after them.", "structure": {"cell": {"a": 5.735, "c": 14.245}, "sites": [["Pb", "3a", 0, 0, 0], ["Pb", "3a", 0, 0, 0.4975], ["Zr", "3a", 0, 0, 0.7296], ["Ti", "3a", 0, 0, 0.2297], ["O", "9b", 0.1667, 0.8333, 0.2936], ["O", "9b", 0.1768, 0.8232, 0.7987]], "relaxed_in": "r²SCAN", "starting_structure": "a calculated one from the Materials Project"}, "values": {"host_band_gap_eV": 3.88, "stable_charges": [1, -1], "transition_levels": [{"charges": "+1/-1", "above_valence_band_eV": 3.13, "below_conduction_band_eV": 0.76}], "formation_energy_with_fermi_level_at_valence_band_top_eV": {"+1": -1.18, "-1": 5.07}, "formation_energy_with_fermi_level_in_mid_gap_eV": 0.76, "growth_for_these_energies": {"favours_the_defect": "most", "chemical_potentials_from_elements_at_0_K_eV": {"H": -0.71}, "in_equilibrium_with": ["H₂ gas at 1000 K and 1 bar"]}}, "ground_state": {"method": "r²SCAN", "program": "our DFT code", "energy_above_hull_meV_per_atom": 31, "magnetic_order": "none"}, "notes_on_the_results": {"notes": ["Aligned by the mean electrostatic potential, HSE06's valence-band top lies 0.43 eV below r²SCAN's, and its conduction-band bottom 0.46 eV above r²SCAN's, whose gap is 2.99 eV with the supercell's settings. These values leave out spin–orbit coupling, which narrows the ground state's gap by 0.04 eV. Unless it is said below, a deep level stays put while those edges move, so its depth changes by that edge's shift.", "With r²SCAN, VASP also relaxed the states that are stable or nearly so in a larger supercell, of 130 atoms whose images lie 12.8 Å apart, and corrected them likewise. That changed their energies by +0.07 eV at +1, −0.01 eV at 0, +0.09 eV at 0 with the electron trapped and −0.04 eV at −1. The results include those changes, while the structures, the relaxation that follows a capture and any other state's energy are the first cell's. Counting from the valence-band top, the first cell alone gave (+1/−1) at 3.18 eV.", "The level (+1/−1) takes more than one electron at once (negative U), and there the charge 0 lies 0.29 eV higher with its electron self-trapped (and its self-interaction taken out).", "At a charge of +1, it has 1 O at 0.98 Å. At a charge of −1, it has 1 Zr at 1.95 Å, 1 Pb at 2.08 Å and 2 O at 2.18 Å.", "The following capture's numbers are only for information, and aren't settled, since one of its two states is never stable. At a charge of 0 the defect can capture a hole from the valence-band top, which frees 3.42 eV. The atoms then move, by 2.2 amu^½ Å in mass-weighted distance, and give 0.70 eV to phonons, so the emission peaks at 2.72 eV. Of that relaxation, 0.28 eV is the correction for the cell's size, mostly for the ions' polarisation beyond it. The motion and its forces are only those within the cell. By the forces that set off that motion, the phonons' mean energy is 80 meV, and so the Huang–Rhys factor is 8.7. That makes the band 0.56 eV wide at half its height in the cold, and 0.58 eV at 300 K. The two states' parabolas cross 2.7 eV up, which is the classical barrier to capture without light. Any error in HSE06's gap passes into these energies. This capture is at the level (+1/0), 3.42 eV above the valence-band top and 0.47 eV below the conduction-band bottom. That isn't among the levels above, since the state at a charge of 0 misses being stable by 0.29 eV where it comes nearest. In that state the electron traps itself. 83% of its orbital is on one Ti. The Ti's 6 bonds to O, of 1.84 to 2.12 Å, lengthen by between 0.00 and 0.11 Å.", "With the Fermi level at the valence-band top, the formation energy is 2.24 eV at a charge of 0. By these runs that charge is never stable.", "H₂ is taken as no richer than at 1000 K and 1 bar, and all else is at 0 K. Steam and hydrogen's other gaseous compounds are counted only as solids at 0 K, so in a crystal that hydrogen reduces easily the true formation energy is higher. With the Fermi level less than 1.18 eV above the valence-band top its energy is below zero, so it would form until it had pushed the Fermi level back.", "The remaining notes are on the crystal's structure and ground state.", "Another structure of this formula, one from the Materials Project in space group P4mm, lies 10 meV per atom below the crystal."]}, "run_times": {"this_property": ["Our DFT code, r²SCAN single point (10 atoms, 4×4×4 k-mesh): 6 s on 4 vCPUs (AMD EPYC).", "Our DFT code, HSE06 single point with band energies (10 atoms, 50 k-points, bands at 3 k-points): 34 s on 16 vCPUs (AMD EPYC).", "Our DFT code, r²SCAN single point with band energies (10 atoms, 5×5×5 k-mesh, bands at 4 k-points): 7 s on 4 vCPUs (AMD EPYC).", "Our DFT code, r²SCAN DFPT Γ-point phonons, permittivity and Born charges with their ground state (10 atoms, 4×4×4 k-mesh, 4×4×4 k-mesh for the density and further k-points of its own for the field's response): 17 s on 16 vCPUs (AMD EPYC).", "Our DFT code, r²SCAN DFPT Γ-point phonons with their ground state (10 atoms, 320 k-points): 36 s on 16 vCPUs (AMD EPYC).", "pydefect, finite-size charge corrections, 32 runs: 2 to 6 s each on 4 vCPUs, summing to 1.7 min.", "Its runs, timed or not, include those on the perfect crystal, and any on an element, but not those behind its hull of competing phases."]}}